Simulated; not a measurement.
{"step": "(CH3)3CNH2* → (CH3)3CNH* + H*", "covered_by": "C6H6*, 3 in the cell, or 1.7 a nm²", "abbreviations": {"C6H6": "benzene, C6H6"}, "face": "Mo(110)", "about": "Part of a network of reactions for the thermal atomic layer deposition of Mo on itself. The slab was cut from the crystal at rev-vdW-DF2's lattice (a = 3.149 Å), and is 6.7 Å thick, with its lowest 50% of atoms held. In rev-vdW-DF2's tests of this slab with Cl, CO and an adatom, a finer k-mesh than the energies' moved an energy of adsorption by up to 0.03 eV (1.5%), a wider cell (where the site was the same) by 0.02 eV (0.8%), and more held layers by 0.02 eV (0.9%), where the percentages are of those energies' mean size. ", "method": "Plane-wave PAW DFT in our DFT code. rev-vdW-DF2 made the structures and vibrations, from starts that learned potentials proposed, and r²SCAN+rVV10, optB88-vdW and RPBE are single points on those structures. optB88-vdW is close kin to rev-vdW-DF2, so their agreement shows little. RPBE has no dispersion, so it binds large fragments too weakly, to the slab and to each other. A star marks what is adsorbed. Energies are electronic, with no zero-point energy unless they say so. PET-MAD ran with D3 dispersion. The slab is Mo100, with its lowest 50 atoms held, in a cell of 1.75 nm² by 25 Å, with a dipole correction. Its k-mesh is 2×2 shifted for structures and 3×3 for energies, which are extrapolated from a Gaussian smearing of 0.2 eV. Each energy had a search for lower electronic states. rev-vdW-DF2's also tested for a magnet, and the other methods have spin only where it found one. In a bond or a structure the slab's atoms are marked (s) and the layer's (l), and z is from the slab's highest atom under the layer alone. Atoms count as bonded within 1.22 times the sum of their covalent radii plus 0.1 Å, and hollows of different stacking aren't told apart. Wavenumbers are with the slab held still, so by the reduced mass the stretch of a bond to one of its atoms is too low, by up to about half where that atom is much the lighter. The layer is held still too, so the stretch of a heavy atom's bond to one of its light atoms can be several times too low. The layer's copies are spectators, and whatever the equation names is added to them. Every structure has that same count, which stay whole on the slab but are arranged anew, and its energy is taken against the layer alone, as its own search arranged it, which needn't be the lowest way. What is added can squeeze the spectators into the rest of a small cell, which can cost more than on a wide face at this coverage. Only a metal atom that is added, bare or in a complex, may bond to spectators, and not if one of its ligands is their like. Any other bond to one counts as another species, and so as another step. Whether such a layer would form, or last at a process's temperature, isn't tested here. Each reactant and product is at its lowest found, in a cell of its own with the whole layer.", "the_layer_alone_in_rev-vdW-DF2": {"copies_by_their_bonds": {"C to 1 Mo (×3); C to 2 Mo (×2); C to 3 Mo": 3}}, "search": "The learned potential PET-MAD began 18 scans and 40 guesses with the bonds half made, tried tops in 112 further arrangements of the spectators, and refined the lowest. DFT tried 3 of its lowest paths, and a lower one may exist. Moves between sites, of the spectators too, are taken to be faster than the step.", "known_errors": ["Against 15 barriers of small molecules on Ru, Rh, Ir and NiAl, derived from measurements (three are those of functionals that match molecular beams, one of them RPBE), the mean absolute error was 0.41 eV (46% of the mean size) in rev-vdW-DF2, 0.50 (55%) in r²SCAN+rVV10, 0.35 (39%) in optB88-vdW and 0.16 (18%) in RPBE. On average rev-vdW-DF2 put the 7 from the gas 0.56 eV (77%) too low, the 5 splittings on the surface 0.29 eV (31%) too low and the 3 recombinations 0.28 eV (22%) too high. In rev-vdW-DF2, 29 differences between them of over 0.2 eV (0.87 on average) were 58% off, and 86% had the right sign. So rev-vdW-DF2 missed our pass mark (0.2 eV and 25%, with differences under 50% off and 85% right in sign). RPBE met it. Trends between faces are barely tested. No measured case had a halogen, a precursor or a large ligand, or was on Mo or a silicide.", "That check is of clean faces. Among spectators only two values were checked, water's binding among O on Ru and CO's barrier to burning among O on Rh (with 0.44 of a layer, against the measured 0.5), and the mean absolute error was 0.18 eV (20% of the mean size) in rev-vdW-DF2, 0.33 (37%) in r²SCAN+rVV10, 0.18 (21%) in optB88-vdW and 0.27 (30%) in RPBE. These are too few for a pass.", "A lower arrangement may exist. A fragment that is no step's reactant has seldom had such a start.", "Of 161 random states and tops on covered faces, a search twice as long from another seed found one lower by over 0.1 eV for 29 (18%), by 1.12 eV at most, and only a higher one for 25. It found one for 1 of the 2 that had none.", "In 14 random cases with no spin in the narrower cells, VASP's r²SCAN+rVV10 gave the saddles' heights over their two ends within 0.008 eV of this program's on average (1.0% of their mean size), and 0.04 eV at worst."], "outcome": "The top is a saddle that was converged on DFT's forces, with a negative curvature along its mode. DFT relaxations from its two sides gave the structures before and after it. Those could stop at 0.05 eV/Å, so either may be a shelf and no true minimum.", "top_above_the_reactants_eV": {"covered": {"rev-vdW-DF2": 0.71, "r²SCAN+rVV10": 0.7, "optB88-vdW": 0.8, "RPBE": 1.04, "range": "0.34 eV, 42% of their mean size (0.10 eV without RPBE)"}, "clean": {"rev-vdW-DF2": 0.67, "r²SCAN+rVV10": 0.68, "optB88-vdW": 0.75, "RPBE": 0.92}}, "top_above_the_free_molecule_eV": {"covered": {"rev-vdW-DF2": -0.43, "r²SCAN+rVV10": -0.52, "optB88-vdW": -0.46, "RPBE": 1.04, "range": "1.56 eV, 255% of their mean size (0.09 eV without RPBE)", "signs": "differ, but only by RPBE's"}, "clean": {"rev-vdW-DF2": -0.67, "r²SCAN+rVV10": -0.81, "optB88-vdW": -0.65, "RPBE": 0.56}}, "rise_of_the_top_from_the_clean_face_eV": {"rev-vdW-DF2": 0.23, "r²SCAN+rVV10": 0.29, "optB88-vdW": 0.19, "RPBE": 0.49, "range": "0.30 eV, 100% of their mean size (0.10 eV without RPBE)", "signs": "agree"}, "rates": {"about": "By transition-state theory, at kT/h over the highest in free energy of the top and the two sides, with no tunnelling, diffusion or count of equivalent paths. Where two fragments meet, a constant is per site, and is to be multiplied by both coverages. The adsorbate's atoms vibrate harmonically on a rigid slab, with imaginary modes and those under 50 cm⁻¹ raised to that, which understates the entropy of what is loosely bound. They leave out the layer's own vibrations and the entropy of its arrangements. The products apart have no energy here, so no rise to them is counted.", "°C": [200, 300, 400], "forward": {"rev-vdW-DF2_zero_point_change_to_the_top_eV": -0.2, "rev-vdW-DF2_prefactor_over_the_top_at_300_°C_per_s": "2.6e+12", "log10_rate_constant_per_s": {"rev-vdW-DF2": [6.9, 7.9, 8.6], "r²SCAN+rVV10": [7.0, 8.0, 8.7], "optB88-vdW": [5.9, 7.1, 7.9], "RPBE": [3.4, 5.0, 6.2], "range": [3.6, 3.0, 2.5], "range_without_RPBE": [1.1, 0.9, 0.8]}}, "from_the_gas": {"about": "Of an ideal gas that is trapped at every collision, and then either leaves or takes this step, on 15 sites a nm². It assumes a free way to where the path begins, which may be a ready hole in the layer, so the real chance may be orders of magnitude lower.", "collisions_per_site_and_s_at_10_Pa": [9400.0, 8600.0, 7900.0], "log10_chance_per_collision_if_the_way_in_is_free": {"rev-vdW-DF2": [0.0, -0.1, -0.4], "r²SCAN+rVV10": [0.0, 0.0, -0.1], "optB88-vdW": [0.0, -0.1, -0.3], "RPBE": [-14.3, -12.5, -11.2], "range": [14.3, 12.5, 11.1], "range_without_RPBE": [0.0, 0.1, 0.3]}}}, "in_rev-vdW-DF2": {"apart": {"(CH3)3CNH2*": "N to 1 Mo", "H*": "H to 3 Mo"}, "along_the_path": {"before": {"eV_against_the_top_on_the_structures_mesh": -0.68, "parting_N14–H16_Å": 1.03, "bonded": "N to 1 Mo"}, "top": {"eV_against_the_top_on_the_structures_mesh": 0.0, "parting_N14–H16_Å": 1.35, "bonded": "N to 2 Mo; H to 1 Mo"}, "after": {"eV_against_the_top_on_the_structures_mesh": -1.44, "parting_N14–H16_Å": 2.67, "bonded": "N to 2 Mo; H to 2 Mo"}}, "at_the_top": {"bonds_to_the_slab_Å": {"N14–Mo(s)": [2.26, 2.49], "H16–Mo(s)": [1.94]}, "own_bonds_Å": {"C1–C5": 1.53, "C5–C6": 1.53, "C5–C10": 1.52, "C5–N14": 1.51, "N14–H16": 1.35}, "bader_charge_e": -0.39, "bader_charges_e": {"C1": 0.01, "C5": 0.32, "C6": 0.02, "C10": -0.0, "N14": -1.03}, "work_function_eV": {"the_layer_alone": 3.73, "with_it": 3.46}, "wavenumbers_cm-1": "1340i 55 76 80 138 154 203 224 275 283 345 362 437 442 500 562 737 842 897 912 932 960 1011 1019 1159 1173 1204 1308 1334 1344 1369 1401 1421 1423 1435 1442 1452 1471 2841 2915 2928 2965 2983 2990 2995 3005 3013 3163", "to_the_nearest_spectators_Å": ["H7–H(l) 2.15", "H15–H(l) 2.30", "H16–H(l) 2.89"], "structure_Å": "C1 0.00 0.00 3.67; H2 0.01 -0.48 4.66; H3 0.59 -0.61 2.97; H4 0.49 0.98 3.76; C5 -1.44 0.14 3.16; C6 -2.24 1.05 4.11; H7 -3.27 1.19 3.74; H8 -1.77 2.04 4.19; H9 -2.29 0.61 5.11; C10 -2.09 -1.23 3.05; H11 -3.10 -1.15 2.62; H12 -2.16 -1.70 4.04; H13 -1.49 -1.89 2.40; N14 -1.39 0.82 1.81; H15 -0.92 1.72 2.00; H16 -2.49 1.51 1.44; Mo(s) -2.91 0.44 -0.12; Mo(s) -0.22 0.33 -0.06; H(l) -4.87 0.30 2.60; H(l) 0.77 3.15 2.64; H(l) -3.65 3.98 2.42"}}, "notes": ["Some of the clean face's values are from a cell of another width."], "doubts": ["The barrier to getting through the layer from the gas has no estimate here, and may be what limits this step."], "run_times": ["a search for a fragment's layers with the learned potential PET-MAD (172 atoms): 2,164 s on 16 vCPUs (Intel Xeon).", "anneals by molecular dynamics, and relaxations with a learned potential, and not DFT (136 atoms): 90 s on one shared H100.", "relaxations with a learned potential, and not DFT (136 atoms): 2 s on one shared H100.", "rev-vdW-DF2 relaxation of a slab in our DFT code, 4 runs (136 atoms): 226 to 452 s each on 16 vCPUs (AMD EPYC).", "rev-vdW-DF2 single point on a slab in our DFT code, with a search for lower electronic states, 3 runs (136 to 152 atoms): 68 to 937 s each on 16 vCPUs (AMD EPYC, Intel Xeon).", "a search for a fragment's poses with the learned potential PET-MAD (116 atoms): 726 s on 16 vCPUs (AMD EPYC).", "a search for a step's saddles with the learned potential PET-MAD, 2 runs (116 to 152 atoms): 1,632 to 2,907 s each on 16 vCPUs (Intel Xeon).", "a search for a fragment's poses among spectators with the learned potential PET-MAD (152 atoms): 472 s on 16 vCPUs (Intel Xeon).", "rev-vdW-DF2 search for a saddle and its ends in our DFT code, with the learned potential PET-MAD choosing the steps (152 atoms): 4,958 s on 16 vCPUs (Intel Xeon).", "r²SCAN+rVV10 single point on a slab in our DFT code, with a search for lower electronic states, 2 runs (136 to 152 atoms): 278 to 571 s each on 16 vCPUs (AMD EPYC, Intel Xeon).", "optB88-vdW single point on a slab in our DFT code, with a search for lower electronic states, 2 runs (136 to 152 atoms): 112 to 155 s each on 16 vCPUs (AMD EPYC).", "RPBE single point on a slab in our DFT code, with a search for lower electronic states, 2 runs (136 to 152 atoms): 104 to 130 s each on 16 vCPUs (AMD EPYC, Intel Xeon).", "rev-vdW-DF2 force constants of an adsorbate by finite differences in our DFT code, 3 runs (152 atoms): 2,122 to 3,507 s each on 16 vCPUs (AMD EPYC, Intel Xeon)."]}